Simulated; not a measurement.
{"formula": "La2Pt2Te", "space_group": "I4/mmm", "property": "orbital make-up of the electronic states", "method": {"name": "r²SCAN+rVV10, with Löwdin's projections of the states", "program": "our DFT code", "known_error": "In our tests on 61 crystals, our DFT code and VASP agreed within 0.05 eV on a centre and 1 point on a share nine times in ten, but another choice of orbitals often changes a share by 10 to 60% of itself, and typically moves a centre by 0.1 eV, or by 0.3 for an early metal's d and 0.7 for a metal's p."}, "notes": ["Our DFT code projects the states on free atoms' orbitals, made orthogonal by Löwdin's method, and our own script averages over energy, so counts and shares are approximate.", "A shell's centre is the mean energy of the middle 80% of its filled states, over all its element's atoms, and its marks are the means around their 10% and 90% points. Its count includes its share of the bonds, so a formally empty shell has one too.", "Energies are from the Fermi level, and states are counted down to −12 eV, or −17 for La 5d, Te 5s and Te 5p. A shell may have gaps between its marks, so its centre is a mean and needn't be a level. Weight in a distant band can pull a mark far out, and the centre too.", "Densities of states are of both spins, and are converged to about 5%, except beside narrow peaks and in dips. Those at the Fermi level are averaged over about 0.1 eV, so beside a steep edge they take in its tail.", "The rest of the states lies in shells that aren't named, such as most elements' outer s, or in no orbital, as between the atoms. Most metals' empty p shells aren't projected on, so their neighbours' counts and shares take in part of that weight.", "The d shell of La is wide enough to take in part of the neighbours' states, so its weight in the filled states and at the Fermi level can be too high.", "The f shell of La is empty in the free atom, so its count is mixed in from other states, and its weight in the filled states and at the Fermi level depends much on the projection.", "These states are calculated without spin–orbit coupling, which would split Pt 5d and Te 5p."], "structure": {"cell": {"a": 4.018, "c": 16.318}, "sites": [["La", "4e", 0, 0, 0.3788], ["Pt", "4d", 0, 0.5, 0.25], ["Te", "2a", 0, 0, 0]], "relaxed_in": "r²SCAN+rVV10", "starting_structure": "a calculated one from the Alexandria database"}, "values": {"filled_shells": {"La 5d": {"electrons_per_atom": 2.2, "centre_eV": -3.13, "lower_mark_eV": -6.0, "upper_mark_eV": -0.3}, "La 4f": {"electrons_per_atom": 0.2, "centre_eV": -2.83, "lower_mark_eV": -4.4, "upper_mark_eV": -0.8}, "Pt 5d": {"electrons_per_atom": 8.8, "centre_eV": -3.42, "lower_mark_eV": -4.8, "upper_mark_eV": -1.9}, "Te 5s": {"electrons_per_atom": 1.7, "centre_eV": -11.81, "lower_mark_eV": -12.1, "upper_mark_eV": -10.9}, "Te 5p": {"electrons_per_atom": 4.5, "centre_eV": -3.42, "lower_mark_eV": -4.8, "upper_mark_eV": -2.2}}, "states_at_the_fermi_level_per_eV_per_atom": 0.49, "mean_states_per_eV_per_atom_in_ranges_from_the_fermi_level": {"−1.5 to 0 eV": 0.34, "−0.3 to 0 eV": 0.51, "0 to 0.3 eV": 0.5, "0 to 1.5 eV": 0.72}, "shares_at_the_fermi_level_percent": {"La 5d": 68, "Pt 5d": 12, "La 4f": 3, "Te 5p": 3, "the rest": 14}, "states_at_the_fermi_level_per_eV_per_atom_of_its_element": {"La 5d": 0.84, "La 4f": 0.039, "Pt 5d": 0.15, "Te 5s": 0.006, "Te 5p": 0.067}}, "ground_state": {"method": "r²SCAN+rVV10", "program": "our DFT code", "energy_above_hull_meV_per_atom": 116, "magnetic_order": "none"}, "notes_on_the_results": {"notes": ["Within 1.5 eV of the Fermi level the density of states, per eV and atom and averaged over about 0.1 eV, is highest (1.49) at +1.45 eV. Within 1.5 eV of the Fermi level it is lowest (0.23) at −1.00 eV."]}, "run_times": {"this_property": ["Our DFT code, r²SCAN+rVV10 single point with density of states (5 atoms, 9×9×9 k-mesh, 17×17×17 k-mesh for the density of states): 17 s on 16 vCPUs (Intel Xeon)."]}}